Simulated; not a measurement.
{"formula": "Fe7Co", "space_group": "C2/m", "property": "surface energy and work function", "of": {"face": "(0 0 1)", "terminations": ["Fe, with Fe at 0.65 Å and Co at 1.33 Å beneath it as cut", "Fe, with Fe at 0.69 Å, Fe at 1.38 Å, Fe at 2.05 Å, Fe at 2.71 Å and Co at 3.38 Å beneath it as cut"]}, "method": {"name": "r²SCAN on a slab", "program": "dft", "known_error": "In our r²SCAN tests on four faces of Fe and Ni, work functions were 0.25 to 1.0 eV too low, and Fe's mean surface energy matched measurement; other magnets' are untested."}, "notes": ["The slab was started in the crystal's magnetic order, and no other was tried at the face.", "The surface stress is rough: in our test on one face of a metal, it went from 0.8 to 1.9 N/m with the mesh and the thickness.", "The moments are sizes, for each element's outermost atoms, however deep those lie. Each is within a sphere whose radius is about 0.4 of its atom's shortest bond, so a change in that bond at the face changes the value by that alone.", "The cut breaks 69.6 Fe–Fe (2.45 to 2.90 Å) and 11.6 Fe–Co (2.45 to 2.86 Å) bonds per nm², for the two new faces together.", "The slab's two sides differ, so its energy and stress are their means, and any pair of numbers is in the order of the terminations.", "The slab is bare and stoichiometric. A learned potential (PET-OMat) chose its cut and starting positions, from which r²SCAN relaxed it, with its middle held. A reconstruction may have been missed, and no other thickness was tried.", "The remaining notes are on the crystal's structure and ground state.", "r²SCAN puts the magnetic metals Cr, Fe and Co too low in energy beside many of their compounds, so one that has been made can seem unstable, most of all where that element is among its competing phases.", "r²SCAN can give a metal moments that are too large, or that the real one lacks, and can choose the wrong order."], "values": {"mean_surface_energy_J_per_m2": 2.67, "work_function_eV": [3.86, 3.85], "mean_tensile_surface_stress_averaged_over_directions_N_per_m": 2.9, "outer_atoms_move_out_from_slab_middle_A": [{"Fe": -0.11}, {"Fe": -0.06}], "moment_within_spheres_of_topmost_atoms_μB": [{"Fe": 3.11, "Co": 1.96}, {"Fe": 3.06, "Co": 1.94}], "their_moment_within_spheres_in_the_crystal_μB": [{"Fe": 2.86, "Co": 1.93}, {"Fe": 2.82, "Co": 1.93}]}, "structure": {"cell": {"a": 8.582, "b": 4.017, "c": 5.716, "beta": 109.66}, "sites": [["Fe", "2a", 0, 0, 0], ["Fe", "4i", 0.2452, 0, 0.3746], ["Fe", "4i", 0.2484, 0, 0.8719], ["Fe", "4i", 0.5008, 0, 0.7469], ["Co", "2c", 0, 0, 0.5]], "relaxed_in": "r²SCAN", "starting_structure": "a calculated one from the Alexandria database", "slab": {"atoms": 16, "thickness_A": 10.8, "surface_cell": {"a": 4.02, "b": 4.74, "gamma": 115.1}}}, "ground_state": {"method": "r²SCAN", "program": "dft", "energy_above_hull_meV_per_atom": 5, "magnetic_order": "ferromagnetic"}, "notes_on_the_results": {"notes": ["Another cut of this face gives 2.63 J/m², as the mean of its two sides.", "Another cut of this face gives 2.65 J/m²."]}, "run_times": {"this_property": ["The learned potential PET-OMat, first guess at the structure, which DFT may not use (8 atoms): 11 s on 4 vCPUs (AMD EPYC).", "The learned potential PET-OMat, screening and relaxations of candidate slabs, 3 runs (at most 96 atoms): from 40 s (1 face) to 3.7 min (17 faces) on 16 vCPUs (AMD EPYC), summing to 5.2 min.", "r²SCAN relaxation in a fixed cell, 5 runs (spin-polarised, cell with vacuum): from 46 s (16 atoms, 81 k-points, 5 steps) to 2.9 min (48 atoms, 35 k-points, 4 steps) on 16 vCPUs (AMD EPYC), summing to 9.7 min.", "r²SCAN single point, 9 runs (spin-polarised): from 43 s (8 atoms, 2,548 k-points) to 4.5 min (48 atoms, 72 k-points, cell with vacuum) on 16 vCPUs (AMD EPYC), summing to 17 min.", "Together these used 8.5 vCPU-hours.", "These runs were for 5 cuts of its faces together."]}}